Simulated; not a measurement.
{"formula": "V4O3F9", "space_group": "P1", "property": "orbital make-up of the electronic states", "method": {"name": "r²SCAN+U (U = 1 eV on V), with Löwdin's projections of the states", "program": "our DFT code", "known_error": "In our tests on eleven compounds of Cr to Ni, VASP's U, which acts on other orbitals than our DFT code's, gave the d states 1 to 9 points more of the valence edge, in one made the lowest empty state another band's, and moved the d states' centre up by up to 0.4 eV and the anion's p down by up to 0.6 in the five where those were compared, while another choice of orbitals often changes a share by 10 to 60% of itself."}, "notes": ["Our DFT code projects the states on free atoms' orbitals, made orthogonal by Löwdin's method, and our own script averages over energy, so counts and shares are approximate.", "A shell's centre is the mean energy of the middle 80% of its filled states, over all its element's atoms, and its marks are the means around their 10% and 90% points. Its count includes its share of the bonds, so a formally empty shell has one too.", "What a shell has below the lowest energy that is counted, as in the 2s bands of N, O and F, is left out, so its count can be short.", "Energies are from the valence-band top, and states are counted down to −12 eV. A shell may have gaps between its marks, so its centre is a mean and needn't be a level. Weight in a distant band can pull a mark far out, and the centre too.", "The U lowers the filled states of the shell that it acts on and raises the empty ones, so these figures depend on its size.", "The shares of the highest filled and the lowest empty state are means over any states that are degenerate with them. Those within 0.3 eV can differ, since a flatter band nearby can outweigh that state.", "The rest of the states lies in shells that aren't named, such as most elements' outer s, or in no orbital, as between the atoms. Most metals' empty p shells aren't projected on, so their neighbours' counts and shares take in part of that weight.", "The remaining notes are on the crystal's structure and ground state.", "In our tests on five chlorides and bromides, the gap in r²SCAN with a U was up to 1.5 eV too narrow. We have tested no fluoride, whose gap may be several eV too narrow.", "r²SCAN+U can choose the wrong magnetic order, or give one to a crystal that really has none."], "caution": "The crystal's structure or ground state is in some doubt; see the notes after the results.", "structure": {"cell": {"a": 5.103, "b": 5.292, "c": 17.147, "alpha": 89.13, "beta": 81.73, "gamma": 61.19}, "sites": [["V", "1a", 0, 0, 0], ["V", "1a", 0.0013, 0.4831, 0.5015], ["V", "1a", 0.2232, 0.834, 0.6259], ["V", "1a", 0.2271, 0.3562, 0.1253], ["V", "1a", 0.4476, 0.2574, 0.7469], ["V", "1a", 0.4573, 0.7129, 0.2498], ["V", "1a", 0.69, 0.6351, 0.8768], ["V", "1a", 0.6938, 0.1159, 0.3787], ["O", "1a", 0.1254, 0.1857, 0.0428], ["O", "1a", 0.1312, 0.6708, 0.5423], ["O", "1a", 0.2676, 0.5295, 0.6916], ["O", "1a", 0.329, 0.817, 0.9144], ["O", "1a", 0.3285, 0.5278, 0.2086], ["O", "1a", 0.3334, 0.2973, 0.4172], ["F", "1a", 0.1448, 0.3963, 0.8384], ["F", "1a", 0.1459, 0.891, 0.3391], ["F", "1a", 0.1965, 0.1523, 0.5656], ["F", "1a", 0.2048, 0.6576, 0.0595], ["F", "1a", 0.2467, 0.0586, 0.1929], ["F", "1a", 0.2992, 0.0112, 0.7164], ["F", "1a", 0.6441, 0.6268, 0.5853], ["F", "1a", 0.6448, 0.1261, 0.0835], ["F", "1a", 0.6513, 0.9365, 0.289], ["F", "1a", 0.661, 0.4381, 0.7877], ["F", "1a", 0.7002, 0.9257, 0.8099], ["F", "1a", 0.7083, 0.4141, 0.3141], ["F", "1a", 0.7578, 0.292, 0.9345], ["F", "1a", 0.7642, 0.7692, 0.4336], ["F", "1a", 0.7981, 0.0541, 0.6647], ["F", "1a", 0.8076, 0.5863, 0.1659], ["F", "1a", 0.8261, 0.7684, 0.9578], ["F", "1a", 0.8287, 0.2487, 0.4613]], "relaxed_in": "r²SCAN+U (U = 1 eV on V)", "starting_structure": "a calculated one from the Materials Project"}, "values": {"filled_shells": {"V 3d": {"electrons_per_atom": 2.9, "centre_eV": -3.43, "lower_mark_eV": -6.5, "upper_mark_eV": -0.3}, "O 2p": {"electrons_per_atom": 4.6, "centre_eV": -3.89, "lower_mark_eV": -5.8, "upper_mark_eV": -2.6}, "F 2p": {"electrons_per_atom": 5.6, "centre_eV": -4.85, "lower_mark_eV": -6.6, "upper_mark_eV": -3.3}}, "shares_within_0.3_eV_of_the_valence_band_top_percent": {"V 3d": 83, "F 2p": 12, "O 2p": 4, "the rest": 1}, "shares_within_0.3_eV_of_the_conduction_band_bottom_percent": {"V 3d": 88, "F 2p": 9, "O 2p": 2, "the rest": 1}, "shares_of_the_highest_filled_state_percent": {"V 3d": 79, "F 2p": 14, "O 2p": 5, "the rest": 1}, "shares_of_the_lowest_empty_state_percent": {"V 3d": 88, "F 2p": 8, "O 2p": 3, "the rest": 1}}, "ground_state": {"method": "r²SCAN+U", "program": "our DFT code", "energy_above_hull_meV_per_atom": 1, "magnetic_order": "antiferromagnetic"}, "notes_on_the_results": {"notes": ["The remaining notes are on the crystal's structure and ground state.", "The electrons with a U may settle in several states, and this is the lowest that a search found in this cell."]}, "run_times": {"this_property": ["Our DFT code, r²SCAN+U single point with density of states (64 atoms, 45 k-points, 264-point k-mesh for the density of states, spin-polarised): 20 min on 16 vCPUs (AMD EPYC)."]}}